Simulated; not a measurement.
{"material": "a (100) superlattice of rutile TiO₂ and GeO₂, with 3 and 1 planes of cations in turn, stress-free", "wanted": "its energy against competing phases", "series": ["a (100) superlattice of rutile TiO₂ and another oxide, with 3 and 1 planes of cations in turn, stress-free: that oxide changes", "a (hkl) superlattice of rutile TiO₂ and GeO₂, with 3 and 1 planes of cations in turn, stress-free: the layers' plane changes", "a (100) superlattice of rutile TiO₂ and GeO₂, stress-free: the number of planes of each changes"], "method": "Plane-wave PAW DFT in VASP 6.6.1 (a patched build, r10), at 0 K and without spin, in a neutral periodic cell, Ti₆Ge₂O₁₆. It has a cutoff of 600 eV, mostly the GW potentials, a correction for Pulay stress, and 12 k-points, moved a quarter of a step off Γ. The learned potential PET-MAD searched for distortions from 34 shaken starts, and PBEsol relaxed its lowest minimum. Each functional relaxed the atoms and the lattice itself, and went on downhill wherever a vibration at Γ was unstable, alone or with a strain, whose stiffness was taken from the learned potential. So only distortions with this cell's period were tried. Each other phase has its own search and relaxations, in a cell and on a k-mesh of its own. HSE06's energies are for the r²SCAN+rVV10 structures, as PBEsol's on a fine k-mesh plus the hybrid's change from it on a coarse one.", "definitions": "A formula unit is that of the undoped host, TiO₂, with its share of any added or missing atoms. Energies have no zero-point or thermal part, and no surfaces. A cell's framework is the bonds of the cations on Ti's sites, up to 1.3 times each one's mean length. The cell counts as its phase while it keeps most of the ideal framework's bonds, gains few others, and keeps roughly its shape, so it may be tilted, distorted, or rebuilt around a dopant. Coordinations are Hoppe's effective ones. Other compounds of these elements, which weren't tried, may lie lower.", "known_errors": ["Against measurements, where the first method is judged by marks that were set beforehand.", "The enthalpy from undoped rutile to anatase, brookite and α-PbO₂-type TiO₂, in r²SCAN+rVV10, PBEsol, the LDA and HSE06: 3 changes are off by 169%, 287%, 240% and 305% of their mean size (mark 50%); the sign is right in 0, 0, 0 and 0 of 3 (mark 100%). That misses.", "No superlattice has a check against measurements.", "No energy of splitting has a check against measurements.", "In four cases, finer k-meshes moved these energies by up to 1.5 meV per formula unit (6% of that difference), and HSE06's by up to 4 meV (1% of that one).", "The learned potential slightly favours polar forms. Of the first 135 cells that were searched again from another seed, two ended lower, by 1 and 4 meV per formula unit. "], "a_formula_unit_could_split_into": {"rutile TiO₂": 0.75, "rutile GeO₂": 0.25}, "its energy over the compounds into which it could split, in meV per formula unit": {"r²SCAN+rVV10": 11.3, "PBEsol": 2.9, "LDA": 4.1, "HSE06": 14.4, "methods_agree_on_the_sign": "yes"}, "each_phase_in_r²SCAN+rVV10": {"rutile": {"space_group": "P2/m", "a_b_c_A": [4.551, 4.545, 2.926], "volume_per_formula_unit_A3": 30.26, "mean_bond_A_and_coordination": {"Ti": [1.949, 6.0], "Ge": [1.903, 6.0]}, "framework's_bonds": {"ideal": 48, "lost": 0, "new": 0}, "largest_shift_from_an_ideal_site_A": 0.07, "HSE06_gap_eV": 3.22}, "rutile TiO₂": {"space_group": "P4_2/mnm", "a_b_c_A": [4.584, 4.584, 2.951], "volume_per_formula_unit_A3": 31.0, "mean_bond_A_and_coordination": {"Ti": [1.954, 6.0]}, "framework's_bonds": {"ideal": 48, "lost": 0, "new": 0}, "largest_shift_from_an_ideal_site_A": 0.0, "HSE06_gap_eV": 3.4}, "rutile GeO₂": {"space_group": "P4_2/mnm", "a_b_c_A": [4.404, 4.404, 2.875], "volume_per_formula_unit_A3": 27.87, "mean_bond_A_and_coordination": {"Ge": [1.887, 6.0]}, "framework's_bonds": {"ideal": 48, "lost": 0, "new": 0}, "largest_shift_from_an_ideal_site_A": 0.0, "HSE06_gap_eV": 3.77}}, "run_times": ["a search with the learned potential PET-MAD, 3 runs (24 atoms): 45 to 64 s each on 16 vCPUs (AMD EPYC).", "PBEsol relaxation in VASP, 8 runs (24 atoms): 120 to 577 s each on 16 vCPUs (AMD EPYC, Intel Xeon).", "PBEsol forces on displaced atoms in VASP, 11 runs (24 atoms): 512 to 996 s each on 16 vCPUs (AMD EPYC, Intel Xeon).", "r²SCAN+rVV10 relaxation in VASP, 5 runs (24 atoms): 843 to 1,492 s each on 16 vCPUs (AMD EPYC, Intel Xeon).", "PBEsol permittivity and Born charges by perturbation theory in VASP, 4 runs (24 atoms): 802 to 1,226 s each on 16 vCPUs (AMD EPYC, Intel Xeon).", "r²SCAN+rVV10 forces on displaced atoms in VASP, 6 runs (24 atoms): 676 to 924 s each on 16 vCPUs (AMD EPYC, Intel Xeon).", "r²SCAN+rVV10 forces on a crystal that slides across the grid in VASP, 3 runs (24 atoms): 154 to 387 s each on 16 vCPUs (AMD EPYC, Intel Xeon).", "r²SCAN+rVV10 relaxation under constant forces in VASP (24 atoms): 672 s on 16 vCPUs (Intel Xeon).", "r²SCAN+rVV10 levels on a fine mesh in VASP (24 atoms): 817 s on 16 vCPUs (AMD EPYC).", "PBEsol relaxation under constant forces in VASP (24 atoms): 194 s on 16 vCPUs (AMD EPYC).", "PBEsol levels on a fine mesh in VASP, 4 runs (24 atoms): 126 to 425 s each on 16 vCPUs (AMD EPYC, Intel Xeon).", "LDA relaxation in VASP, 3 runs (24 atoms): 311 to 877 s each on 16 vCPUs (AMD EPYC).", "LDA forces on displaced atoms in VASP, 4 runs (24 atoms): 286 to 515 s each on 16 vCPUs (AMD EPYC, Intel Xeon).", "LDA permittivity and Born charges by perturbation theory in VASP (24 atoms): 740 s on 16 vCPUs (AMD EPYC).", "LDA relaxation under constant forces in VASP (24 atoms): 170 s on 16 vCPUs (AMD EPYC).", "LDA levels on a fine mesh in VASP (24 atoms): 383 s on 16 vCPUs (AMD EPYC).", "HSE06 single point in VASP, 3 runs (24 atoms): 557 to 667 s each on 32 vCPUs (AMD EPYC, Intel Xeon).", "dielectric-dependent hybrid single point in VASP (24 atoms): 570 s on 32 vCPUs (AMD EPYC)."]}